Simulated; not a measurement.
{"formula": "Sr4Al6WO16", "space_group": "I-43m", "property": "phonon spectrum", "method": {"name": "harmonic phonons by finite displacements in r²SCAN", "program": "Our DFT code for the forces and phonopy 4.13 for the interpolation, with our own scripts for the force constants and sums", "known_error": "In our tests of r²SCAN, 11 of 136 crystals with a measured structure had an imaginary mode, and in 7 crystals whose lowest mode was at 20i to 73i cm⁻¹, VASP's lay within 9 cm⁻¹ of it."}, "notes": ["The force constants are from frozen waves at 3 distinct wavevectors, on a superlattice that is at least 16 Å across.", "The LO–TO splitting is from Born charges and ε∞ found by perturbation theory in our DFT code with r²SCAN.", "The zone's boundary is listed only where a wave doubles the cell.", "The dispersion's lines are in the reciprocal axes of the conventional cell, and run from Γ up to the wave that doubles the primitive cell. A point with * is interpolated, which is least sure for the lowest branches, and can make a real mode imaginary. At ζ = 0 the longitudinal modes have their shift for that direction.", "A negative frequency is an imaginary one.", "The values leave out spin–orbit coupling.", "The remaining notes are on the crystal's structure and ground state.", "In a wide-gap oxide of Ti, V, Nb, Ta, Mo or W, the gap in r²SCAN is typically 0 to 15% below the measured edge of absorption, by our tests."], "caution": "Some of these results are doubtful; see the notes after them.", "values": {"has_imaginary_modes": true, "most_imaginary_frequency_cm-1": -81, "most_imaginary_at": "N", "highest_frequency_cm-1": 999, "optical_frequencies_at_gamma_cm-1": [-69, -69, -69, 61, 61, 61, 96, 115, 115, 128, 128, 128, 134, 134, 134, 139, 144, 144, 144, 146, 146, 146, 157, 157, 157, 192, 234, 234, 234, 292, 292, 292, 297, 297, 299, 299, 299, 329, 329, 370, 370, 370, 372, 377, 377, 377, 378, 378, 378, 401, 401, 481, 481, 506, 506, 506, 606, 606, 606, 665, 665, 665, 839, 880, 880, 880, 883, 883, 883, 913, 913, 913, 938, 938, 963, 963, 963, 997], "frequencies_at_zone_boundary_cm-1": {"N": [-81, -68, -65, 36, 36, 46, 72, 82, 93, 111, 116, 117, 125, 127, 131, 138, 141, 146, 146, 147, 151, 152, 153, 165, 166, 208, 212, 219, 222, 227, 237, 239, 251, 262, 289, 291, 292, 296, 300, 301, 306, 311, 315, 318, 368, 368, 370, 375, 378, 389, 390, 399, 408, 410, 455, 472, 534, 555, 573, 583, 593, 598, 651, 669, 676, 857, 863, 879, 881, 884, 886, 913, 913, 914, 930, 947, 955, 964, 969, 969, 999], "H": [-68, -68, -68, 35, 35, 35, 87, 87, 87, 109, 109, 109, 143, 143, 143, 155, 155, 159, 160, 160, 160, 190, 190, 190, 226, 226, 226, 231, 231, 231, 235, 235, 240, 240, 240, 292, 292, 292, 296, 296, 296, 298, 298, 315, 315, 353, 353, 353, 381, 381, 401, 401, 401, 407, 423, 556, 559, 559, 559, 592, 592, 592, 654, 654, 654, 879, 879, 879, 886, 886, 886, 913, 913, 913, 920, 927, 927, 979, 979, 979, 999]}, "dispersion_cm-1": {"(ζ, 0, 0)": {"ζ = 0": [-69, -69, -69, 0, 0, 0, 61, 61, 61, 96, 115, 115, 128, 128, 128, 134, 134, 134, 139, 144, 144, 144, 146, 146, 155, 157, 157, 187, 192, 234, 234, 234, 292, 292, 292, 297, 297, 299, 299, 302, 329, 329, 370, 370, 371, 372, 377, 377, 377, 378, 378, 401, 401, 424, 481, 481, 506, 506, 506, 606, 606, 621, 665, 665, 666, 839, 880, 880, 883, 883, 883, 913, 913, 913, 938, 938, 963, 963, 963, 968, 997], "ζ = 1/2*": [-76, -76, -63, 36, 36, 43, 88, 88, 101, 109, 120, 121, 121, 128, 141, 141, 143, 143, 147, 147, 152, 166, 167, 167, 174, 174, 176, 191, 197, 234, 234, 270, 272, 272, 283, 292, 295, 298, 298, 300, 302, 302, 338, 338, 357, 357, 363, 378, 385, 391, 393, 398, 398, 408, 420, 520, 533, 533, 564, 599, 599, 600, 660, 660, 661, 852, 879, 879, 882, 885, 885, 913, 913, 913, 928, 934, 952, 970, 970, 972, 998], "ζ = 1": [-68, -68, -68, 35, 35, 35, 87, 87, 87, 109, 109, 109, 143, 143, 143, 155, 155, 159, 160, 160, 160, 190, 190, 190, 226, 226, 226, 231, 231, 231, 235, 235, 240, 240, 240, 292, 292, 292, 296, 296, 296, 298, 298, 315, 315, 353, 353, 353, 381, 381, 401, 401, 401, 407, 423, 556, 559, 559, 559, 592, 592, 592, 654, 654, 654, 879, 879, 879, 886, 886, 886, 913, 913, 913, 920, 927, 927, 979, 979, 979, 999]}, "(ζ, ζ, 0)": {"ζ = 0": [-69, -69, -69, 0, 0, 0, 61, 61, 61, 96, 115, 115, 128, 128, 128, 134, 134, 134, 139, 144, 144, 144, 146, 146, 155, 157, 157, 187, 192, 234, 234, 234, 292, 292, 292, 297, 297, 299, 299, 302, 329, 329, 370, 370, 371, 372, 377, 377, 377, 378, 378, 401, 401, 424, 481, 481, 506, 506, 506, 606, 606, 621, 665, 665, 666, 839, 880, 880, 883, 883, 883, 913, 913, 913, 938, 938, 963, 963, 963, 968, 997], "ζ = 1/4*": [-76, -70, -69, 32, 33, 39, 64, 69, 102, 105, 112, 115, 130, 131, 135, 135, 138, 138, 141, 144, 146, 147, 148, 159, 162, 168, 170, 196, 197, 231, 233, 255, 276, 277, 288, 298, 299, 299, 300, 302, 306, 316, 349, 352, 368, 371, 371, 373, 374, 388, 394, 400, 400, 415, 460, 474, 520, 530, 544, 598, 602, 610, 659, 667, 671, 845, 874, 879, 882, 883, 885, 913, 913, 914, 934, 941, 960, 964, 966, 968, 998], "ζ = 1/2": [-81, -68, -65, 36, 36, 46, 72, 82, 93, 111, 116, 117, 125, 127, 131, 138, 141, 146, 146, 147, 151, 152, 153, 165, 166, 208, 212, 219, 222, 227, 237, 239, 251, 262, 289, 291, 292, 296, 300, 301, 306, 311, 315, 318, 368, 368, 370, 375, 378, 389, 390, 399, 408, 410, 455, 472, 534, 555, 573, 583, 593, 598, 651, 669, 676, 857, 863, 879, 881, 884, 886, 913, 913, 914, 930, 947, 955, 964, 969, 969, 999]}, "(ζ, ζ, ζ)": {"ζ = 0": [-69, -69, -69, 0, 0, 0, 61, 61, 61, 96, 115, 115, 128, 128, 128, 134, 134, 134, 139, 144, 144, 144, 146, 146, 155, 157, 157, 187, 192, 234, 234, 234, 292, 292, 292, 297, 297, 299, 299, 302, 329, 329, 370, 370, 371, 372, 377, 377, 377, 378, 378, 401, 401, 424, 481, 481, 506, 506, 506, 606, 606, 621, 665, 665, 666, 839, 880, 880, 883, 883, 883, 913, 913, 913, 938, 938, 963, 963, 963, 968, 997], "ζ = 1/4*": [-73, -73, -70, 36, 38, 38, 72, 72, 107, 108, 108, 121, 127, 133, 133, 140, 140, 142, 142, 143, 149, 149, 149, 161, 162, 165, 165, 205, 216, 230, 230, 265, 266, 266, 288, 298, 298, 299, 299, 305, 307, 307, 353, 353, 358, 362, 365, 365, 377, 396, 396, 399, 399, 427, 461, 461, 523, 546, 546, 596, 596, 607, 658, 658, 684, 848, 874, 874, 882, 882, 885, 912, 914, 914, 939, 939, 959, 966, 966, 966, 998], "ζ = 1/2*": [-70, -70, -70, 41, 41, 41, 99, 99, 105, 105, 105, 119, 135, 135, 135, 139, 139, 146, 146, 146, 163, 163, 163, 163, 178, 178, 178, 178, 178, 237, 237, 237, 288, 288, 288, 297, 297, 297, 300, 300, 322, 324, 324, 324, 336, 347, 347, 347, 393, 393, 393, 410, 410, 448, 448, 448, 554, 554, 554, 591, 591, 591, 650, 650, 704, 864, 864, 864, 883, 883, 883, 911, 915, 915, 947, 947, 947, 965, 965, 965, 999], "ζ = 1": [-68, -68, -68, 35, 35, 35, 87, 87, 87, 109, 109, 109, 143, 143, 143, 155, 155, 159, 160, 160, 160, 190, 190, 190, 226, 226, 226, 231, 231, 231, 235, 235, 240, 240, 240, 292, 292, 292, 296, 296, 296, 298, 298, 315, 315, 353, 353, 353, 381, 381, 401, 401, 401, 407, 423, 556, 559, 559, 559, 592, 592, 592, 654, 654, 654, 879, 879, 879, 886, 886, 886, 913, 913, 913, 920, 927, 927, 979, 979, 979, 999]}}, "density_of_states": {"bin_width_cm-1": 50, "percent_of_modes": [4, 3, 14, 8, 6, 9, 7, 8, 4, 1, 2, 5, 1, 4, 0, 0, 0, 7, 7, 6], "percent_imaginary": 3.7}, "mean_frequency_cm-1": null, "zero_point_energy_meV_per_atom": null, "vibrational_entropy_J_per_K_mol_atoms": null, "isochoric_heat_capacity_J_per_K_mol_atoms": null}, "structure": {"cell": {"a": 9.533}, "sites": [["Sr", "8c", 0.2469, 0.2469, 0.2469], ["Al", "12d", 0.25, 0.5, 0], ["W", "2a", 0, 0, 0], ["O", "8c", 0.3927, 0.3927, 0.3927], ["O", "24g", 0.1583, 0.1583, 0.4965]], "relaxed_in": "r²SCAN", "starting_structure": "a calculated one from the Materials Project"}, "ground_state": {"method": "r²SCAN", "program": "our DFT code", "energy_above_hull_meV_per_atom": 22, "magnetic_order": "none"}, "notes_on_the_results": {"notes": ["There are imaginary modes at 3 of the 3 wavevectors that were calculated. The lowest calculated mode is 81i cm⁻¹ at N. It has 95% of its kinetic energy on O. O moves furthest. So the crystal would distort at 0 K, unless zero-point motion prevents it. Heat can make such a structure stable, which harmonic phonons can't show.", "The optical frequencies at Γ are without the shift of the longitudinal modes, which takes none above the highest.", "The sums over the modes don't count as values, since they need every mode to be real. With every imaginary mode, which is 3.7% of all, taken as a real one of the same size, the sums over the zone give a mean frequency of 406 cm⁻¹, a zero-point energy of 75.4 meV per atom, and at 298 K an entropy of 20.7 and a heat capacity of 17.9 J/(K·mol of atoms). The lowest gap in the spectrum runs from 46 to 61 cm⁻¹."]}, "run_times": {"this_property": ["Our DFT code, r²SCAN single point (27 atoms, 32 k-points): 24 s on 4 vCPUs (AMD EPYC).", "Our DFT code, r²SCAN single point, 39 runs: from 10 s (27 atoms, 32 k-points) to 38 s (54 atoms, 16 k-points) on 16 vCPUs (AMD EPYC), summing to 15 min.", "Our DFT code, r²SCAN DFPT permittivity and Born charges with their ground state (27 atoms, 3×3×3 k-mesh, further k-points of its own for the field's response): 12 s on 16 vCPUs (AMD EPYC).", "phonopy, phonon spectrum and thermal properties from given force constants (27 atoms): 6 s on 4 vCPUs (Intel Xeon).", "phonopy, phonon density of states from given force constants (27 atoms): 2 s on 4 vCPUs (Intel Xeon).", "phonopy, phonon dispersion from given force constants (27 atoms): 2 s on 4 vCPUs (Intel Xeon).", "Together these used 4.0 vCPU-hours."]}}